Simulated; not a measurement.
{"formula": "Ag8As", "space_group": "I4/mmm", "property": "optical response and colour of a metal", "method": {"name": "r²SCAN", "program": "dft", "known_error": "In our tests on 21 metals, its reflectance near 633 nm missed the measured one by 4 percentage points in the median, but by 19 to 28 in copper, TiN and AuAl₂, and in an earlier test by 38 in VN."}, "notes": ["The spectrum is that of independent particles, without local fields or spin–orbit coupling. The free electrons' damping isn't calculated, but taken as 0.1 eV. The transitions between bands are smeared by 0.1 eV, and their lifetimes, which would smooth peaks and dips, are left out.", "A reflectance is a flat surface's at normal incidence, and the colour is that of its mirror reflection in daylight. They and ε are means over polarisations. The film is free-standing and has that mean ε, and the sunlight is AM1.5G. The sphere is far smaller than the wavelength, and a value for a range is a mean over photon energy.", "r²SCAN puts the filled d bands of Ag too high, so any transitions from them begin too low, in a true metal by some tenths of an eV.", "The lowest plasmon is taken as the first energy at which ε₁ rises through zero with an ε₂ under 2, or under 5 if that zero is sharp."], "structure": {"cell": {"a": 8.725, "c": 4.13}, "sites": [["Ag", "8h", 0.3326, 0.3326, 0], ["Ag", "8i", 0.3344, 0, 0], ["As", "2a", 0, 0, 0]], "relaxed_in": "r²SCAN", "starting_structure": "a calculated one from the Alexandria database"}, "values": {"unscreened_plasma_energy_of_free_electrons_eV": 5.07, "least_unscreened_plasma_energy_over_polarisations_eV": 4.94, "polarisation_of_plasmon_and_onset": "none, as they are those of the mean ε", "lowest_plasmon_eV": null, "interband_onset_eV": null, "reflectance_percent": {"450 nm": 66, "550 nm": 69, "633 nm": 73, "650 nm": 73}, "permittivity_at_633_nm": {"ε1": -15, "ε2": 14}, "interband_ε2": {"0.5 eV": 76, "0.75 eV": 65, "1 eV": 64, "1.25 eV": 47, "1.5 eV": 26, "2 eV": 13, "3 eV": 5.7, "5 eV": 4.0}, "plasmonic_quality_−ε1/ε2_at_633_nm": 1.0, "colour_CIELAB": {"L*": 87, "a*": 2, "b*": 3, "C*": 4}, "sunlight_absorbed_by_an_opaque_piece_percent": 27, "daylight_through_a_10_nm_film_percent": 31, "width_of_hyperbolic_range_eV": 0.0, "absorption_of_a_small_sphere_in_water_um2_per_um3": {"400 to 700 nm": 22, "700 to 1350 nm": 2.9}, "mean_interband_ε2_from_800_to_2500_nm": 55}, "ground_state": {"method": "r²SCAN", "program": "dft", "energy_above_hull_meV_per_atom": 47, "magnetic_order": "none"}, "notes_on_the_results": {"notes": ["The free electrons' plasma energy is 5.07 eV (4.9 across c and 5.3 along c). The mean ε₁ first rises through zero at 7.68 eV, but with an ε₂ of 2.5 that is too damped to count as a plasmon. With such a loss a zero counts only if its width is under a fifth of its energy, and this one's width is 6.29 eV. The mean ε has no plasmon up to 23 eV.", "Up to 8 eV, the mean ε₂ of the transitions between bands has local peaks of 75 at 0.5 eV and 5.9 at 4.1 eV. It is already over 1 at 0.3 eV, the lowest energy that is looked at, so no onset is given.", "At 633 nm, depending on the polarisation, it reflects 76% across c and 66% along c, a contrast of 9 points by the unrounded values.", "Between 0.5 and 5 eV, a small sphere of it in water absorbs with its most prominent peak at 3.32 eV, where its cross-section for each volume is 76 μm² per μm³ and ε is −3.6 + 4.6i for the polarisation that absorbs most. By 5 eV that cross-section has risen further, to 98. The sphere's plasmon needs ε₁ near −3.5 and a small ε₂.", "From 7.61 eV to 7.78 eV, ε₁ is negative for one polarisation and positive for another. But to count as hyperbolic it has to be larger in size than ε₂ in both, and no such range is 0.05 eV wide. Within that stretch it comes nearest at 7.71 eV, where ε is 0.08 + 2.4i across c and −0.09 + 2.6i along c."]}, "run_times": {"this_property": ["r²SCAN single point with independent-particle optics (9 atoms, 375 k-points, 133 bands, k·p interpolation between the k-points): 83 s on 4 vCPUs (AMD EPYC)."]}}